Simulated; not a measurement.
{"formula": "CaB8O11(OH)4", "space_group": "P2_1", "property": "band gap under pressure", "method": {"name": "r²SCAN, from cells of slightly less and more volume with the shape and atoms relaxed, at 0 K", "program": "dft", "known_error": "In our tests of r²SCAN on nine mostly stiff crystals without moments, the gap's dE/d ln V was on average 1.0 eV from the measured one and its dE/dP 7 meV per GPa, though a soft crystal's error per GPa can be many times that."}, "notes": ["The remaining notes are on the crystal's structure and ground state.", "The gap in r²SCAN is typically 20 to 30% too narrow, by our tests."], "caution": "Some of these results are doubtful; see the notes after them.", "structure": {"cell": {"a": 7.446, "b": 8.321, "c": 9.778, "beta": 108.06}, "sites": [["Ca", "2a", 0.0987, 0.0011, 0.2777], ["H", "2a", 0.3272, 0.5241, 0.906], ["H", "2a", 0.373, 0.5293, 0.1782], ["H", "2a", 0.3645, 0.05, 0.5692], ["H", "2a", 0.3643, 0.0136, 0.1026], ["B", "2a", 0.013, 0.3329, 0.4869], ["B", "2a", 0.0375, 0.3428, 0.0193], ["B", "2a", 0.0816, 0.0925, 0.9029], ["B", "2a", 0.0872, 0.0922, 0.6428], ["B", "2a", 0.1267, 0.3785, 0.2822], ["B", "2a", 0.3848, 0.0825, 0.8492], ["B", "2a", 0.4053, 0.4802, 0.7308], ["B", "2a", 0.4159, 0.4716, 0.48], ["O", "2a", -0.0003, 0.2479, 0.6024], ["O", "2a", 0.0162, 0.2567, 0.8971], ["O", "2a", 0.0103, 0.0193, 0.7549], ["O", "2a", 0.0195, 0.9992, 0.0044], ["O", "2a", 0.0531, 0.9866, 0.5204], ["O", "2a", 0.0752, 0.2705, 0.3804], ["O", "2a", 0.1096, 0.2828, 0.1547], ["O", "2a", 0.2746, 0.5097, 0.8017], ["O", "2a", 0.2892, 0.0858, 0.9473], ["O", "2a", 0.2938, 0.106, 0.7069], ["O", "2a", 0.3175, 0.443, 0.3399], ["O", "2a", 0.3328, 0.4523, 0.5862], ["O", "2a", 0.4008, 0.0239, 0.4827], ["O", "2a", 0.4039, 0.9769, 0.2048], ["O", "2a", 0.4248, 0.5527, 0.1001]], "relaxed_in": "r²SCAN", "starting_structure": "a measured one from the Crystallography Open Database"}, "values": {"gap_slope_with_pressure_meV_per_GPa": null, "gap_slope_with_log_volume_eV": null, "least_direct_gap_slope_with_log_volume_eV": null, "hydrostatic_bulk_modulus_GPa": null}, "ground_state": {"method": "r²SCAN", "program": "dft", "energy_above_hull_meV_per_atom": 0, "band_gap_eV": 6.1, "magnetic_order": "none"}, "notes_on_the_results": {"notes": ["Under pressure the structure rearranges, with atoms moving by up to 0.16 Å, so the numbers that follow may be far off, and don't count as results. With 2% less and more volume (steps of 0.02 in ln V), and the shape and atoms relaxed, the pressure changes by +0.52 and −0.73 GPa, which is a bulk modulus of 31.2 GPa. Each 1% of volume changes a by 0.45%, b by 0.48% and c by 0.05%, and the angles too. The r²SCAN gap changes by +30 meV when squeezed and by −19 meV when stretched. Those make no single slope. The squeezed side alone gives a dE/d ln V of −1.51 eV and the stretched side −0.94, and neither counts as a result. The least direct gap changes by +30 meV when squeezed and by −19 meV when stretched. Those make no single slope. The squeezed side alone gives a dE/d ln V of −1.51 eV and the stretched side −0.94, and neither counts as a result."]}, "run_times": {"this_property": ["r²SCAN relaxation in a fixed cell, 9 runs (56 atoms, 72 k-points): from 94 s (3 steps) to 3.4 min (8 steps) on 16 vCPUs (Intel Xeon), summing to 23 min.", "r²SCAN single point with band energies, 3 runs (56 atoms, 3×3×3 k-mesh): from 58 s (bands at 42 k-points) to 88 s (bands at 47 k-points) on 16 vCPUs (Intel Xeon), summing to 3.5 min.", "Together these used 7.2 vCPU-hours."]}}